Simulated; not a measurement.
{"formula": "Ca2YAgAu2In3", "space_group": "Amm2", "property": "orbital make-up of the electronic states", "method": {"name": "r²SCAN, with Löwdin's projections of the states", "program": "our DFT code", "known_error": "In our tests on 61 crystals, our DFT code and VASP agreed within 0.05 eV on a centre and 1 point on a share nine times in ten, but another choice of orbitals often changes a share by 10 to 60% of itself, and typically moves a centre by 0.1 eV, or by 0.3 for an early metal's d and 0.7 for a metal's p."}, "notes": ["Our DFT code projects the states on free atoms' orbitals, made orthogonal by Löwdin's method, and our own script averages over energy, so counts and shares are approximate.", "A shell's centre is the mean energy of the middle 80% of its filled states, over all its element's atoms, and its marks are the means around their 10% and 90% points. Its count includes its share of the bonds, so a formally empty shell has one too.", "Energies are from the Fermi level, and states are counted down to −12 eV, or −17 for Y 4d, In 5s and In 5p. A shell may have gaps between its marks, so its centre is a mean and needn't be a level. Weight in a distant band can pull a mark far out, and the centre too.", "Densities of states are of both spins, and are converged to about 5%, except beside narrow peaks and in dips. Those at the Fermi level are averaged over about 0.1 eV, so beside a steep edge they take in its tail.", "The rest of the states lies in shells that aren't named, such as most elements' outer s, or in no orbital, as between the atoms. Most metals' empty p shells aren't projected on, so their neighbours' counts and shares take in part of that weight.", "The empty d shell of Ca is projected on for the shares, and not for the counts.", "The d shells of Ca and Y are wide enough to take in part of the neighbours' states, so their weight in the filled states and at the Fermi level can be too high.", "These states are calculated without spin–orbit coupling, which would split Au 5d and In 5p."], "values": {"filled_shells": {"Y 4d": {"electrons_per_atom": 2.1, "centre_eV": -2.42, "lower_mark_eV": -5.9, "upper_mark_eV": -0.2}, "Ag 4d": {"electrons_per_atom": 9.7, "centre_eV": -5.4, "lower_mark_eV": -6.1, "upper_mark_eV": -4.7}, "Au 5d": {"electrons_per_atom": 9.7, "centre_eV": -4.93, "lower_mark_eV": -5.4, "upper_mark_eV": -4.3}, "In 5s": {"electrons_per_atom": 1.4, "centre_eV": -5.57, "lower_mark_eV": -7.7, "upper_mark_eV": -1.9}, "In 5p": {"electrons_per_atom": 2.6, "centre_eV": -2.35, "lower_mark_eV": -5.8, "upper_mark_eV": -0.4}}, "states_at_the_fermi_level_per_eV_per_atom": 0.62, "mean_states_per_eV_per_atom_in_ranges_from_the_fermi_level": {"−1.5 to 0 eV": 0.47, "−0.3 to 0 eV": 0.57, "0 to 0.3 eV": 0.48, "0 to 1.5 eV": 0.39}, "shares_at_the_fermi_level_percent": {"In 5p": 34, "Ca 3d": 21, "Y 4d": 20, "In 5s": 3, "Au 5d": 2, "Ag 4d": 1, "the rest": 19}, "states_at_the_fermi_level_per_eV_per_atom_of_its_element": {"Ca 3d": 0.57, "Y 4d": 1.1, "Ag 4d": 0.057, "Au 5d": 0.066, "In 5s": 0.05, "In 5p": 0.64}}, "structure": {"cell": {"a": 3.876, "b": 13.671, "c": 7.927}, "sites": [["Ca", "4d", 0, 0.2025, 0], ["Y", "2a", 0, 0, 0.3896], ["Ag", "2a", 0, 0, 0.7949], ["Au", "4e", 0.5, 0.1639, 0.3001], ["In", "2b", 0.5, 0, 0.0595], ["In", "4e", 0.5, 0.1329, 0.6657]], "relaxed_in": "r²SCAN", "starting_structure": "a calculated one from the Open Quantum Materials Database"}, "ground_state": {"method": "r²SCAN", "program": "our DFT code", "energy_above_hull_meV_per_atom": 8, "magnetic_order": "none"}, "notes_on_the_results": {"notes": ["Within 1.5 eV of the Fermi level the density of states, per eV and atom and averaged over about 0.1 eV, is highest (0.63) at −0.05 eV. It stays above half of that from −1.88 to +0.38 eV, which reaches beyond those 1.5 eV. Within 1.5 eV of the Fermi level it is lowest (0.28) at +0.60 eV."]}, "run_times": {"this_property": ["Our DFT code, r²SCAN single point with density of states, 2 runs (9 atoms, 225 k-points, 1,700-point k-mesh for the density of states): 42 to 54 s each on 16 vCPUs (AMD EPYC).", "Of these, the runs added for the analysis of the shells (methods run: r²SCAN) used 14 vCPU-minutes.", "Of these, the runs added for the analysis of the Fermi level (methods run: r²SCAN) used 11 vCPU-minutes.", "A calculation may also rest on runs that weren't added for it."]}}